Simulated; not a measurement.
{"material": "Sc₅Si₃ on AlGaN₂(000-1)", "family": "contacts to nitride semiconductors", "design": {"semiconductor": "AlGaN2", "face": "(000-1)", "contact": "Sc5Si3"}, "name": "Sc₅Si₃ on AlGaN₂(000-1)", "semiconductor": "AlGaN2", "semiconductor_face": "(000-1)", "contact": "Sc5Si3", "contact_structure": "Mn₅Si₃ type", "contact_space_group": "P6_3/mcm", "spin": "none, so any magnetic order is left out", "terminating_element": null, "segregated_element": null, "method": "Periodic cells of alternating semiconductor and contact, each with two interfaces and its own orientation of the contact, which takes the strain. The learned potential PET-MAD chose each cell's endings and arrangement. Our DFT code then relaxed all but the semiconductor's middle in r²SCAN (PAW, 480 eV). A barrier joins r²SCAN's Fermi level to the bulk's HSE06 band edges through the electrostatic potential in that middle, with spin–orbit coupling in the valence edge. It is the named face's, and the interface energy is the mean of that face's and the opposite one's. The interface energy is against the bulk semiconductor and the strained contact, whose strain energy is the learned potential's, at the chemical potentials given, which are in the middle of any range that is left free, and against the pure element for any added atoms. That with no reservoir has each cell at the potentials that favour it least, of those that the two crystals allow with the difference between the two mixed elements held as given. A relaxation has settled once its forces are under 0.12 eV/Å and the next step promises under 0.03 eV, or once they are under 0.35 eV/Å and two steps have gained under 0.03 eV.", "check_against_measurements": {"summary": "This method failed its comparison with measurements on such contacts. Against published electron barriers of 13 contacts on GaN and AlN, it was 1.16 eV off (root mean square), though studies of n-type and p-type layers differ by more than that among themselves. Within one study, the difference between two contacts was 1.00 eV off, which is worse than the 0.42 eV of predicting none. AlGaN₂, BN, most compounds and interface energies are unchecked. That comparison came before the search was made to favour stoichiometric faces, and a rerun of most of its cases was still worse than predicting none. The calculated gaps of GaN and AlN are 3.15 and 5.61 eV, against a measured 3.43 (Liu et al., MRS Proceedings) and 6.02 (Physical Review B 82, 075208, 2010). So these values are this method's, and aren't known to be a real contact's.", "properties": {}}, "notes": ["across this face the ordered alloy is a stack of pure planes, and each face is tried with only three of its four endings, so which parent compound's layer the contact meets, and a surplus of up to a plane, needn't be a preference", "on this polar face the barrier is rough, as the potential's slope in the semiconductor's middle is followed in a straight line to the face", "every interface is clean and at 0 K; the search lets the outer 3 to 4 Å of each crystal mix, which for a reactive metal can take up most or all of the contact, as that may be only 11 Å thick", "the search is short and can miss the lowest arrangement, and the barriers have no image lowering or band bending", "the k-mesh is shifted to leave out the zone's centre, so states at a band's very edge aren't sampled; a negative barrier means that the Fermi level lies in the band, and its size is rough", "VASP supplied the band edges' small steps from the k-mesh to the true extrema, and the spin–orbit shift", "the two mixed elements' chemical potentials differ as the energies of formation of AlN and GaN do, or as nearly as the contact allows", "in choosing the cells, any more or less N than a stoichiometric face has was priced at whichever end of the semiconductor's range of chemical potentials favours it least", "AlGaN₂ is an ordered crystal, which stands for the alloy with equal parts", "the search could add or remove outer atoms, so the element that meets the contact needn't be the one that usually ends this face"], "caution": "Some of these results are doubtful; see the notes after them.", "electron_barrier_eV": 1.59, "hole_barrier_eV": 2.59, "hse06_band_gap_eV": 4.18, "interface_energy_J_per_m2": -0.67, "interface_energy_with_no_reservoir_J_per_m2": 0.4, "values_are": "means over the cells", "cells_without_a_result": 0, "barrier_standard_error_eV": 0.27, "barrier_standard_error_is": "from the 0.27 eV by which such a contact's cells usually scatter", "chemical_potentials_against_the_elements_eV": {"Al": -2.6, "Ga": -0.65, "N": -0.65, "Sc": -0.67, "Si": -1.11}, "cells": [{"contact_face": "(0001)", "contact_strains_percent": [5.5, 5.5], "area_angstrom2": 60.0, "formula": "Al28Ga28N65Sc25Si13", "electron_barrier_eV": 1.59, "hole_barrier_eV": 2.59, "interface_energy_J_per_m2": -0.67, "rough_electron_barrier_at_the_opposite_face_eV": 0.31, "depth_of_the_deepest_atom_whose_bonding_differs_from_the_bulks_angstrom": 5.2, "k_mesh": [4, 4, 1], "largest_force_eV_per_angstrom": 0.113, "relaxation_settled": true, "thickest_mixed_layer_angstrom": 2.5, "contact_atoms": 38, "contact_atoms_over_3.6_angstrom_from_the_semiconductors": 15, "structure_from_the_learned_potential": {"lattice_angstrom": [[6.291, 5.448, 0.0], [-7.864, 2.724, 0.0], [-0.641, -2.553, 35.413]], "species": ["Si", "Sc", "Si", "Si", "Sc", "N", "Sc", "N", "Sc", "N", "Sc", "N", "Si", "Sc", "N", "Sc", "Sc", "N", "N", "N", "Ga", "Ga", "Ga", "Ga", "N", "N", "N", "N", "N", "N", "N", "Ga", "Ga", "Ga", "Al", "Al", "Al", "Al", "Al", "Al", "Al", "N", "N", "N", "N", "N", "N", "N", "Ga", "Ga", "Ga", "Ga", "Ga", "Ga", "Ga", "N", "N", "N", "N", "N", "N", "N", "Al", "Al", "Al", "Al", "Al", "Al", "Al", "N", "N", "N", "N", "N", "N", "N", "Ga", "Ga", "Ga", "Ga", "Ga", "Ga", "Ga", "N", "N", "N", "N", "N", "N", "N", "Al", "Al", "Al", "Al", "Al", "Al", "Al", "N", "N", "N", "N", "N", "N", "N", "Ga", "Ga", "Ga", "Ga", "Ga", "Ga", "Ga", "N", "N", "N", "N", "N", "N", "N", "Al", "Al", "Al", "Al", "Al", "Al", "Al", "N", "N", "N", "N", "N", "N", "N", "Sc", "Sc", "Sc", "Sc", "N", "Si", "Si", "Si", "Sc", "Sc", "Sc", "Sc", "Si", "Sc", "Si", "Si", "Sc", "Sc", "Sc", "Si", "Sc", "Si", "Si", "Sc", "Sc", "Sc", "Sc"], "cartesian_positions_angstrom": [[-2.174, 3.647, -13.809], [-1.614, 0.874, -13.296], [2.104, 5.624, -13.278], [1.315, 0.912, -13.169], [-0.755, 6.119, -13.292], [0.82, 4.689, -12.383], [1.788, 3.047, -11.214], [-6.012, 3.756, -11.365], [-4.365, 2.616, -11.281], [-1.458, 1.132, -11.275], [-1.404, 3.155, -11.16], [-1.203, 6.039, -11.196], [0.328, 5.352, -10.762], [-7.647, 2.719, -10.76], [3.193, 3.63, -9.934], [-2.797, 5.64, -9.84], [3.577, 5.637, -9.942], [1.476, 6.397, -10.008], [-3.028, 3.534, -9.971], [0.168, 3.819, -9.954], [3.089, 3.59, -7.953], [-0.012, 3.673, -8.035], [-3.108, 3.484, -8.02], [1.475, 6.403, -8.018], [-2.365, 7.678, -9.052], [-3.129, 5.386, -7.388], [3.123, 5.477, -7.393], [1.53, 2.765, -7.264], [-1.508, 2.649, -7.323], [-4.709, 2.724, -7.28], [-0.06, 5.497, -7.308], [-1.291, 0.734, -7.558], [-1.597, 6.668, -7.518], [-6.392, 3.6, -7.482], [-4.679, 2.699, -5.358], [-3.166, 5.414, -5.424], [-1.559, 2.742, -5.393], [0.01, 5.44, -5.383], [-0.015, -0.007, -5.25], [1.565, 2.77, -5.35], [3.12, 5.447, -5.428], [-6.277, 3.64, -4.861], [3.156, 3.638, -4.858], [-3.135, 3.626, -4.839], [-1.585, 6.329, -4.848], [-1.596, 0.918, -4.848], [-0.006, 3.642, -4.82], [1.572, 6.344, -4.832], [-6.291, 3.632, -2.846], [3.145, 3.632, -2.846], [-3.145, 3.632, -2.846], [-1.573, 6.356, -2.846], [-1.573, 0.908, -2.846], [0.0, 3.632, -2.846], [1.573, 6.356, -2.846], [-4.718, 2.724, -2.178], [-3.145, 5.448, -2.178], [-1.573, 2.724, -2.178], [0.0, 5.448, -2.178], [0.0, 0.0, -2.178], [1.573, 2.724, -2.178], [3.145, 5.448, -2.178], [-4.718, 2.724, -0.286], [-3.145, 5.448, -0.286], [-1.573, 2.724, -0.286], [0.0, 5.448, -0.286], [0.0, 0.0, -0.286], [1.573, 2.724, -0.286], [3.145, 5.448, -0.286], [-6.291, 3.632, 0.286], [3.145, 3.632, 0.286], [-3.145, 3.632, 0.286], [-1.573, 6.356, 0.286], [-1.573, 0.908, 0.286], [0.0, 3.632, 0.286], [1.573, 6.356, 0.286], [-6.291, 3.632, 2.252], [3.145, 3.632, 2.252], [-3.145, 3.632, 2.252], [-1.573, 6.356, 2.252], [-1.573, 0.908, 2.252], [0.0, 3.632, 2.252], [1.573, 6.356, 2.252], [-4.718, 2.724, 2.919], [-3.145, 5.448, 2.919], [-1.573, 2.724, 2.919], [0.0, 5.448, 2.919], [0.0, 0.0, 2.919], [1.573, 2.724, 2.919], [3.145, 5.448, 2.919], [-4.715, 2.721, 4.807], [-3.148, 5.443, 4.801], [-1.577, 2.733, 4.806], [0.003, 5.451, 4.806], [0.001, -0.002, 4.807], [1.578, 2.722, 4.813], [3.148, 5.453, 4.811], [-6.285, 3.621, 5.387], [3.156, 3.636, 5.389], [-3.154, 3.634, 5.418], [-1.581, 6.345, 5.387], [-1.568, 0.919, 5.381], [-0.002, 3.634, 5.377], [1.572, 6.359, 5.406], [-0.005, 3.637, 7.316], [-1.605, 6.321, 7.329], [-1.556, 0.939, 7.323], [-6.271, 3.599, 7.334], [3.176, 3.647, 7.338], [1.575, 6.37, 7.368], [-3.175, 3.645, 7.385], [1.582, 2.72, 7.924], [-1.576, 8.141, 7.967], [3.175, 5.474, 7.994], [-0.017, 5.445, 8.012], [-1.579, 2.756, 8.031], [-4.72, 2.716, 8.111], [-3.159, 5.448, 8.118], [1.644, 2.695, 9.753], [-1.567, 8.081, 9.813], [3.263, 5.53, 9.852], [-0.059, 5.444, 9.866], [-1.607, 2.796, 9.9], [-4.763, 2.689, 10.047], [-3.205, 5.463, 10.055], [-6.376, 3.656, 10.466], [-1.452, 0.982, 10.479], [1.58, 6.252, 10.512], [3.066, 3.722, 10.501], [0.098, 3.584, 10.536], [-1.576, 6.332, 10.619], [-3.173, 3.618, 10.68], [1.654, 4.628, 11.812], [0.038, 1.66, 11.836], [-1.504, 6.251, 12.817], [-3.17, 3.576, 12.846], [-3.46, 5.584, 13.379], [-5.814, 2.682, 13.812], [-0.339, 3.702, 13.796], [4.046, 4.615, 13.881], [2.406, 2.563, 14.123], [1.421, 5.654, 14.923], [-0.334, 0.907, 15.008], [-1.34, 3.944, 16.5], [-2.795, 1.458, 16.559], [-5.037, 3.24, 16.575], [1.42, 2.935, 16.672], [-0.921, 6.834, 16.831], [4.052, 3.994, 16.71], [-0.368, 1.049, 18.03], [1.331, 5.452, 17.931], [-0.414, 3.54, 19.375], [-3.103, 2.596, 19.289], [-6.042, 2.339, 19.112], [3.792, 5.084, 19.587], [-1.914, 5.869, 19.416], [2.335, 2.516, 19.415], [-0.061, 0.848, 21.136], [1.15, 5.475, 20.802]]}, "structure_relaxed_in_r2scan": {"lattice_angstrom": [[6.291, 5.448, 0.0], [-7.864, 2.724, 0.0], [-0.434, -2.332, 35.327]], "species": ["Si", "Sc", "Si", "Si", "Sc", "N", "Sc", "N", "Sc", "N", "Sc", "N", "Si", "Sc", "N", "Sc", "Sc", "N", "N", "N", "Ga", "Ga", "Ga", "Ga", "N", "N", "N", "N", "N", "N", "N", "Ga", "Ga", "Ga", "Al", "Al", "Al", "Al", "Al", "Al", "Al", "N", "N", "N", "N", "N", "N", "N", "Ga", "Ga", "Ga", "Ga", "Ga", "Ga", "Ga", "N", "N", "N", "N", "N", "N", "N", "Al", "Al", "Al", "Al", "Al", "Al", "Al", "N", "N", "N", "N", "N", "N", "N", "Ga", "Ga", "Ga", "Ga", "Ga", "Ga", "Ga", "N", "N", "N", "N", "N", "N", "N", "Al", "Al", "Al", "Al", "Al", "Al", "Al", "N", "N", "N", "N", "N", "N", "N", "Ga", "Ga", "Ga", "Ga", "Ga", "Ga", "Ga", "N", "N", "N", "N", "N", "N", "N", "Al", "Al", "Al", "Al", "Al", "Al", "Al", "N", "N", "N", "N", "N", "N", "N", "Sc", "Sc", "Sc", "Sc", "N", "Si", "Si", "Si", "Sc", "Sc", "Sc", "Sc", "Si", "Sc", "Si", "Si", "Sc", "Sc", "Sc", "Si", "Sc", "Si", "Si", "Sc", "Sc", "Sc", "Sc"], "cartesian_positions_angstrom": [[-2.44, 3.748, -13.492], [-1.687, 0.917, -13.252], [2.137, 5.497, -13.099], [1.075, 0.779, -13.346], [-0.915, 6.096, -13.165], [0.68, 4.648, -12.36], [1.896, 3.086, -11.325], [-5.931, 3.803, -11.781], [-4.272, 2.716, -11.295], [-1.313, 1.189, -11.271], [-1.299, 3.202, -11.125], [-1.084, 6.205, -11.065], [0.388, 5.394, -10.703], [-7.481, 2.868, -10.618], [3.202, 3.588, -9.909], [-2.758, 5.666, -9.895], [3.582, 5.612, -10.184], [1.573, 6.431, -9.994], [-2.944, 3.568, -9.902], [0.258, 3.864, -9.906], [3.135, 3.647, -7.954], [0.056, 3.694, -8.023], [-3.042, 3.508, -7.992], [1.528, 6.45, -8.027], [-2.423, 7.699, -9.055], [-3.089, 5.421, -7.35], [3.124, 5.496, -7.321], [1.587, 2.764, -7.271], [-1.437, 2.645, -7.29], [-4.682, 2.778, -7.296], [-0.042, 5.562, -7.3], [-1.333, 0.74, -7.614], [-1.591, 6.733, -7.535], [-6.093, 3.792, -8.291], [-4.718, 2.735, -5.418], [-3.156, 5.421, -5.42], [-1.548, 2.735, -5.384], [0.014, 5.454, -5.391], [-0.01, -0.009, -5.287], [1.576, 2.722, -5.405], [3.112, 5.451, -5.404], [-6.296, 3.63, -4.815], [3.154, 3.631, -4.828], [-3.136, 3.625, -4.824], [-1.58, 6.33, -4.799], [-1.592, 0.914, -4.806], [0.013, 3.642, -4.813], [1.567, 6.369, -4.813], [-6.291, 3.632, -2.846], [3.145, 3.632, -2.846], [-3.145, 3.632, -2.846], [-1.573, 6.356, -2.846], [-1.573, 0.908, -2.846], [0.0, 3.632, -2.846], [1.573, 6.356, -2.846], [-4.718, 2.724, -2.178], [-3.145, 5.448, -2.178], [-1.573, 2.724, -2.178], [0.0, 5.448, -2.178], [0.0, 0.0, -2.178], [1.573, 2.724, -2.178], [3.145, 5.448, -2.178], [-4.718, 2.724, -0.286], [-3.145, 5.448, -0.286], [-1.573, 2.724, -0.286], [0.0, 5.448, -0.286], [0.0, 0.0, -0.286], [1.573, 2.724, -0.286], [3.145, 5.448, -0.286], [-6.291, 3.632, 0.286], [3.145, 3.632, 0.286], [-3.145, 3.632, 0.286], [-1.573, 6.356, 0.286], [-1.573, 0.908, 0.286], [0.0, 3.632, 0.286], [1.573, 6.356, 0.286], [-6.291, 3.632, 2.252], [3.145, 3.632, 2.252], [-3.145, 3.632, 2.252], [-1.573, 6.356, 2.252], [-1.573, 0.908, 2.252], [0.0, 3.632, 2.252], [1.573, 6.356, 2.252], [-4.718, 2.724, 2.919], [-3.145, 5.448, 2.919], [-1.573, 2.724, 2.919], [0.0, 5.448, 2.919], [0.0, 0.0, 2.919], [1.573, 2.724, 2.919], [3.145, 5.448, 2.919], [-4.72, 2.718, 4.817], [-3.155, 5.44, 4.81], [-1.583, 2.73, 4.815], [-0.003, 5.448, 4.816], [-0.005, -0.005, 4.818], [1.572, 2.719, 4.824], [3.142, 5.451, 4.821], [-6.291, 3.618, 5.378], [3.151, 3.634, 5.38], [-3.159, 3.632, 5.408], [-1.587, 6.342, 5.376], [-1.573, 0.918, 5.375], [-0.008, 3.632, 5.372], [1.566, 6.356, 5.398], [-0.017, 3.632, 7.329], [-1.616, 6.313, 7.334], [-1.568, 0.936, 7.335], [-6.281, 3.592, 7.345], [3.166, 3.64, 7.348], [1.564, 6.364, 7.379], [-3.185, 3.637, 7.394], [1.572, 2.714, 7.9], [-1.588, 8.134, 7.944], [3.163, 5.466, 7.976], [-0.026, 5.442, 7.995], [-1.589, 2.75, 8.019], [-4.731, 2.71, 8.093], [-3.17, 5.44, 8.098], [1.613, 2.692, 9.75], [-1.584, 8.066, 9.811], [3.245, 5.52, 9.856], [-0.072, 5.432, 9.876], [-1.611, 2.781, 9.92], [-4.781, 2.682, 10.064], [-3.221, 5.454, 10.072], [-6.392, 3.647, 10.417], [-1.467, 0.962, 10.456], [1.564, 6.249, 10.49], [3.047, 3.711, 10.465], [0.087, 3.578, 10.484], [-1.592, 6.321, 10.598], [-3.189, 3.61, 10.655], [1.65, 4.627, 11.83], [0.05, 1.596, 11.864], [-1.531, 6.215, 12.867], [-3.235, 3.569, 12.851], [-3.526, 5.555, 13.383], [-5.834, 2.653, 13.758], [-0.338, 3.665, 13.739], [3.991, 4.612, 13.805], [2.325, 2.556, 14.128], [1.472, 5.628, 14.93], [-0.39, 0.858, 14.966], [-1.208, 3.904, 16.496], [-2.724, 1.473, 16.519], [-5.008, 3.188, 16.566], [1.528, 2.934, 16.707], [-0.888, 6.73, 16.545], [4.154, 3.988, 16.606], [-0.225, 0.975, 17.968], [1.394, 5.553, 17.885], [-0.319, 3.539, 19.337], [-2.99, 2.519, 19.296], [-5.827, 2.51, 19.262], [3.913, 5.085, 19.384], [-1.677, 6.05, 19.396], [2.474, 2.59, 19.406], [-0.142, 1.143, 21.009], [1.332, 5.509, 20.744]]}}], "notes_on_the_results": {"notes": ["in cell 1 the two interfaces together hold much more N than the semiconductor's formula gives, as the search could add and remove atoms; a real contact with less N to draw on could have another barrier", "in its cell the two crystals have mixed, so the interface isn't abrupt: the barrier there is that of the mixed layer found, and not of the contact's own crystal and face, and the interface energy includes the heat of that reaction, as far as this thin cell and short search let it go", "the search could add or remove atoms at the chemical potentials given, as if from a reservoir, and the interface energy includes what that gained; had the two crystals been their only source, with pure elements left over or the alloy's proportions shifted, the same cells would give 0.40 J/m², or less if those elements reacted in turn"]}, "run_times": ["structure search with the learned potential PET-MAD (159 atoms): 655 s on 16 vCPUs (AMD EPYC).", "r²SCAN relaxation in our DFT code (159 atoms): 315 s on 16 vCPUs (Intel Xeon).", "r²SCAN single point in our DFT code (159 atoms): 1,037 s on 16 vCPUs (Intel Xeon)."]}